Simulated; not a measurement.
{"formula": "Ag2NiAlF7", "space_group": "Imma", "property": "dielectric response", "method": {"name": "r²SCAN+U (U = 2.4 eV on Ni) finite displacements for the vibrations and the Born charges, by forces and Berry phases, and HSE06 perturbation theory for the electronic permittivity, at 0 K, in its magnetic order", "program": "dft", "known_error": "In our tests of this method on magnetic insulators in which HSE06 gave a value, most of them with a U, the electronic permittivity was typically 5% from the measured one (12 crystals, whose mean errors reached 10%), and the static one typically 7% (15, many measured at room temperature, whose mean errors reached 21%)."}, "notes": ["Perturbation theory here doesn't take r²SCAN with spin, so the electronic permittivity is HSE06's, on the same structure.", "The indices and the reflectance, at normal incidence, hold well below the gap and above the vibrations, and the polarisability is by Clausius and Mossotti's relation. A single permittivity is a mean over directions, and the single index and the reflectance follow from the mean electronic permittivity. The principal indices are listed lowest first, and the birefringence is their spread.", "Tensors have x along a and y in the plane of a and b, and a Born tensor is that of the atom at its site's listed position, with a row for each direction of the field. An element's sites are numbered in the structure's order.", "The listed frequencies are harmonic, at Γ and transverse, with each degenerate set given once, and a negative one is imaginary. Stability away from Γ wasn't calculated.", "The remaining notes are on the crystal's structure and ground state.", "In our tests on five chlorides and bromides, the gap in r²SCAN with a U was up to 1.5 eV too narrow. We have tested no fluoride, whose gap may be several eV too narrow.", "r²SCAN+U can choose the wrong magnetic order, or give one to a crystal that really has none."], "caution": "Some of these results are doubtful; see the notes after them.", "values": {"static_permittivity": null, "electronic_permittivity": 2.42, "ionic_permittivity": null, "refractive_index": 1.55, "principal_refractive_indices": [1.55, 1.553, 1.561], "birefringence": 0.01, "reflectance_below_the_gap": 0.047, "electronic_polarisability_Å3_per_formula_unit": 10.5, "static_permittivity_tensor": null, "electronic_permittivity_tensor": [[2.44, 0, 0], [0, 2.41, 0], [0, 0, 2.4]], "born_charges_e": [{"site": "Ag1", "mean": 1.39, "tensor": [[1.39, 0, 0], [0, 1.35, 0.04], [0, 0, 1.42]]}, {"site": "Ag2", "mean": 1.37, "tensor": [[1.48, 0, -0.14], [0, 1.41, 0], [-0.12, 0, 1.21]]}, {"site": "Ni", "mean": 2.15, "tensor": [[2.13, 0, -0.15], [0, 2.1, 0], [-0.04, 0, 2.22]]}, {"site": "Al", "mean": 3.06, "tensor": [[3.11, 0, 0], [0, 3.05, -0.2], [0, -0.16, 3.01]]}, {"site": "F1", "mean": -1.14, "tensor": [[-1.48, 0, 0], [0, -1.01, 0], [0, 0, -0.93]]}, {"site": "F2", "mean": -1.15, "tensor": [[-1.03, 0, 0], [0, -1.11, 0.13], [0, 0.13, -1.32]]}, {"site": "F3", "mean": -1.13, "tensor": [[-1.14, -0.21, -0.11], [-0.23, -1.17, -0.25], [-0.12, -0.25, -1.07]]}], "infrared_active_frequencies_cm-1": [-13, -4, 46, 53, 70, 72, 72, 90, 108, 114, 148, 155, 157, 188, 194, 208, 235, 235, 253, 263, 299, 300, 341, 367, 369, 408, 423, 445, 457, 543, 544, 599, 603, 618], "permittivity_that_each_adds": null, "other_optical_frequencies_cm-1": [15, 54, 67, 90, 142, 142, 153, 155, 160, 178, 194, 212, 229, 258, 281, 282, 328, 335, 339, 347, 390, 397, 428, 443, 461, 540, 582, 605, 614], "highest_polar_longitudinal_frequency_cm-1": 682}, "structure": {"cell": {"a": 7.191, "b": 10.039, "c": 7.599}, "sites": [["Ag", "4a", 0, 0, 0], ["Ag", "4c", 0.25, 0.25, 0.25], ["Ni", "4d", 0.25, 0.25, 0.75], ["Al", "4b", 0, 0, 0.5], ["F", "4e", 0, 0.25, 0.8633], ["F", "8h", 0, 0.0877, 0.2902], ["F", "16j", 0.1807, 0.111, 0.5733]], "relaxed_in": "r²SCAN+U (U = 2.4 eV on Ni)", "starting_structure": "a calculated one from the Materials Project"}, "ground_state": {"method": "r²SCAN+U", "program": "dft", "energy_above_hull_meV_per_atom": 1, "magnetic_order": "antiferromagnetic"}, "notes_on_the_results": {"notes": ["The static permittivity is too unsure to count as a result. A polar vibration, at 13i cm⁻¹, is too near zero to tell whether the crystal would distort, since for such a vibration a real frequency under 20 cm⁻¹ can't be told from an imaginary one. From the electrons and the real vibrations alone, the static permittivity would be 6.33 along a, 8.64 along b and 6.70 along c, with a mean of 7.22. That leaves out a polar vibration that came out imaginary or at zero, so a real crystal's value may be far higher for a field along that vibration's dipole.", "The lowest optical vibration's kinetic energy is 98% Ag, and the highest one's 58% F and 42% Al.", "By site, the lowest vibration's kinetic energy is 98% Ag2.", "The structure's symmetry forbids piezoelectricity.", "For comparison, the crystal was relaxed again and calculated wholly in PBEsol, with a U of 6.2 eV on Ni. Its volume there is 0.1% larger. Its gap on the k-mesh is then 1.72 eV. That gives a mean electronic permittivity of 2.75 and no firm static one, with the lowest vibration at 27i cm⁻¹. That relaxation, and any run in PBEsol with phonons or Berry phases, count in this record's times, but not in its values."]}, "run_times": {"this_property": ["r²SCAN+U finite-difference Γ-point phonons with their ground state (22 atoms, 72 k-points, spin-polarised): 8.8 min on 16 vCPUs (AMD EPYC).", "r²SCAN+U single point with Berry-phase polarisation, 22 runs (22 atoms, 4×4×4 k-mesh, spin-polarised): 13 to 29 s each on 16 vCPUs, summing to 8.3 min.", "HSE06 single point (22 atoms, 16 k-points, spin-polarised): 41 s on 16 vCPUs (AMD EPYC).", "HSE06 DFPT permittivity and Born charges with their ground state (22 atoms, 16 k-points, further k-points of its own for the field's response, spin-polarised): 5.5 min on 32 vCPUs (AMD EPYC).", "PBEsol+U single point (22 atoms, 45 k-points, spin-polarised): 20 s on 4 vCPUs (AMD EPYC).", "PBEsol+U single point (22 atoms, 144 k-points, spin-polarised): 18 s on 16 vCPUs (AMD EPYC).", "PBEsol+U relaxation (22 atoms, 45 k-points, spin-polarised, 5 steps): 15 s on 16 vCPUs (AMD EPYC).", "PBEsol+U single point with band energies, 2 runs (22 atoms, 144 k-points, spin-polarised): 18 s (bands at 15 k-points) and 27 s (bands at 78 k-points) on 16 vCPUs (AMD EPYC).", "PBEsol+U DFPT Γ-point phonons, permittivity and Born charges with their ground state (22 atoms, 72 k-points, further k-points of its own for the field's response, spin-polarised): 4.2 min on 16 vCPUs (AMD EPYC).", "Together these used 9.2 vCPU-hours."]}}